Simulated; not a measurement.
{"formula": "K3Na3MnI8", "space_group": "R-3m", "property": "magnetic ground state among collinear orders", "method": {"name": "r²SCAN+U+rVV10 (U = 1.7 eV on Mn)", "program": "dft", "known_error": "On oxides and halides with a U in our tests, it told rightly whether a magnet has a net moment or is an antiferromagnet in 158 of 184, missed measured ordered moments by 0.3 μB on average, and gave an order to 10 of 11 that really have none. Its competing phases and elements may have used any of our builds. Put on one zero, their energies agreed within 0.13 meV per atom in nine of ten, but about one magnetic run in fifty ended in another state."}, "notes": ["The moments are spins alone, and a site's is that within a sphere whose radius is about 0.4 of its atom's shortest bond.", "The values with spin–orbit coupling rest on a further run, with no atom moved and the spins started along c. All the others leave it out.", "In our tests on five chlorides and bromides, the gap in r²SCAN with a U was up to 1.5 eV too narrow."], "caution": "Some of these results are doubtful; see the notes after them.", "structure": {"cell": {"a": 9.167, "c": 23.974}, "sites": [["K", "9d", 0.5, 0, 0.5], ["Na", "9e", 0.5, 0, 0], ["Mn", "3a", 0, 0, 0], ["I", "6c", 0, 0, 0.2585], ["I", "18h", 0.155, 0.845, 0.0697]], "relaxed_in": "r²SCAN+U+rVV10 (U = 1.7 eV on Mn)", "starting_structure": "a calculated one from the Alexandria database"}, "values": {"magnetic_order": "antiferromagnetic", "kind_of_order_is_decided_in_this_method": false, "net_moment_μB_per_formula_unit": 0.0, "site_moments_μB": {"Mn": [4.68, -4.68]}, "with_spin_orbit": {"sizes_of_spin_moments_μB": {"Mn": 4.67}}, "without_it_on_the_same_k_points": {"sizes_of_spin_moments_μB": {"Mn": 4.68}}, "list_of_orders": [{"order": "the ground state's order (spins opposed in 2/3 of the Mn–Mn pairs at 9.17 Å and 2/3 at 9.59 Å)", "energy_meV_per_magnetic_atom": -0.4}, {"order": "spins opposed in 2/3 of the Mn–Mn pairs at 9.17 Å and 1/3 at 9.59 Å", "energy_meV_per_magnetic_atom": -0.3}, {"order": "spins opposed in none of the Mn–Mn pairs at 9.17 Å and all at 9.59 Å", "energy_meV_per_magnetic_atom": -0.2}, {"order": "parallel spins", "energy_meV_per_magnetic_atom": 0}]}, "ground_state": {"method": "r²SCAN+U+rVV10", "program": "dft", "energy_above_hull_meV_per_atom": 24}, "notes_on_the_results": {"notes": ["By their coarse meshes of k-points, the list's energies can be several meV off.", "The magnetic order is undecided, since the lowest states are too close to rank with confidence. One of them has a net moment of 5.0 μB per formula unit, and the values are for another. Spins are opposed in 2/3 of the Mn–Mn pairs at 9.17 Å and in 2/3 at 9.59 Å. The spins form alternating (012) layers, 6.6 Å apart. With its spins parallel, the net moment is 5.00 μB per formula unit, which counts the spin outside the spheres too. The spins lie 9.2 Å or more apart and hardly couple, so they would be paramagnetic at all but the lowest temperatures.", "This is the lowest state found from four collinear starts. The list's distances and energies, per Mn, are from rougher runs with fewer k-points, on the structure relaxed from parallel spins. With the full k-points, and relaxed only where that promised a gain, this state lies 0.4 meV per Mn below parallel spins. Relaxing this order promised next to no gain, so its structure is the one to which the parallel start relaxed. The gap depends on the order: in r²SCAN+U+rVV10 and on the same k-points, another state, with a net moment of 5.0 μB per formula unit, has a gap that is 0.24 eV narrower."]}}